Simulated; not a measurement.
{"formula": "NdGaO3", "space_group": "Pnma", "property": "vacancy", "of": {"defect": "Nd vacancy", "charge": 0}, "method": {"name": "r²SCAN supercell, relaxed in a fixed cell", "program": "our DFT code", "known_error": "In 25 pure metals the vacancy's energy was 0.3 eV from the measured one on average and up to 1.1 eV off, and five vacancies other than O's in compounds with a gap were 0.2 to 1.1 eV too low; no alloy or metallic compound was checked, and of magnetic compounds only two oxides, whose O vacancies were 0.3 and 0.9 eV too high."}, "notes": ["It is in a supercell of 80 atoms that repeats every 10.9 Å.", "The 4f electrons of Nd are held in the core, so a vacancy's electrons or holes can't change their number here. If they do in the real crystal, the vacancy takes less energy.", "In the compound the chemical potential of Nd is at most its element's, and wherever it is lower, the vacancy costs less by as much.", "Only the neutral defect was calculated, though in a crystal with a gap a charged one may cost less.", "The remaining notes are on the crystal's structure and ground state.", "Nd is calculated as trivalent, with its 4f electrons held in the core, so their moment and levels are left out. Its PAW file is pslibrary's, regenerated with an added f projector that was set by agreement with VASP.", "The gap in r²SCAN is usually too narrow, but the 4f levels that are left out, above all Pr's and Tb's, can really lie inside a wide gap, and make the real one narrower still."], "caution": "Some of these results are doubtful; see the notes after them.", "values": {"formation_energy_with_its_atom_put_in_its_element_eV": 13.29, "the_same_with_no_atom_moved_eV": 15.03, "element_as": "double hcp Nd (space group P6_3/mmc)", "change_of_net_moment_without_4f_moments_muB": 1.0}, "structure": {"cell": {"a": 5.516, "b": 7.721, "c": 5.433}, "sites": [["Nd", "4c", 0.0445, 0.25, 0.4893], ["Ga", "4a", 0, 0, 0], ["O", "4c", 0.4823, 0.25, 0.5802], ["O", "8d", 0.2117, 0.543, 0.7126]], "relaxed_in": "r²SCAN", "starting_structure": "a measured one from the Crystallography Open Database"}, "ground_state": {"method": "r²SCAN", "program": "our DFT code", "energy_above_hull_meV_per_atom": 0, "magnetic_order_without_4f_moments": "none"}, "notes_on_the_results": {"notes": ["Relaxing moves the nearest atoms: 8 O by between 1.07 Å inwards and 0.33 Å outwards. That counts only the distance from the site, and the whole move is up to 1.69 Å. The distances that shorten by 0.4 Å or more, to under 3.6 Å, are 2 Nd–O from 3.13 to 2.65 Å, 1 O–O from 3.20 to 1.35 Å, 1 Ga–O from 4.04 to 2.89 Å, 1 Ga–O from 4.03 to 2.99 Å, 1 O–O from 4.24 to 3.25 Å, 1 O–O from 4.74 to 3.27 Å and 2 more, which may include new bonds.", "The crystal's gap in r²SCAN is 4.57 eV, and the vacancy leaves 1.0 electrons in it, about 0.3 eV above the valence band, and 1.0 empty states in it, about 1.5 eV above the valence band. Further empty levels lie down to about 0.1 eV under the conduction band.", "Many real oxides, nitrides and halides trap a hole on one or two anions beside a cation's vacancy, and a functional without exact exchange tends to spread it. So such a vacancy's empty levels may lie much deeper in the gap, and nothing here shows that it is a shallow acceptor.", "A learned potential (PET-OMat) gave DFT its first guess. It also pushed the atoms around this vacancy to look for other minima, and the lowest that it reached in that way led DFT to a higher form. Eight further starting structures for DFT had a new bond between two of the vacancy's anions, or one anion moved into the empty site. One of the second kind gave the lowest form. Also relaxed: the same site from a pushed guess, 0.15 eV higher (its largest move is O's 0.94 Å, its shortest new contact is O–O at 1.33 Å and its highest filled level lies about 0.4 eV above the valence band); the same site from its first guess, 0.36 eV higher (its largest move is O's 0.24 Å); the same site from a starting structure with bonded anions, 0.39 eV higher (its largest move is O's 1.46 Å and its shortest new contact is O–O at 1.35 Å); the same site from a starting structure with bonded anions, 0.49 eV higher; the same site from a starting structure with bonded anions, 0.88 eV higher; the same site from a starting structure with bonded anions, 0.92 eV higher.", "The remaining notes are on the crystal's structure and ground state.", "Learned potentials relaxed some other structures of this formula and put them higher, and DFT didn't calculate them, so one may still be lower."]}, "run_times": {"this_property": ["The learned potential PET-OMat, relaxations of a supercell with a vacancy (79 atoms, 1 defect position): 42 s on 16 vCPUs (Intel Xeon).", "Our DFT code, r²SCAN relaxation in a fixed cell, 21 runs (8 k-points): from 33 s (80 atoms, 5 steps) to 3.4 min (79 atoms, spin-polarised, 12 steps) on 16 vCPUs, summing to 26 min.", "Our DFT code, r²SCAN single point, 24 runs (79 atoms, spin-polarised): from 25 s (8 k-points) to 70 s (16 k-points) on 16 vCPUs, summing to 17 min.", "Our DFT code, r²SCAN single point, 2 runs (20 atoms): 7 s (32 k-points) and 8 s (64 k-points) on 4 vCPUs (AMD EPYC).", "Together these used 12 vCPU-hours.", "Its runs, timed or not, include those on the perfect crystal, but not any shared ones behind its element's energy."]}}